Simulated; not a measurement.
{"material": "PtSeTe on PtSTe", "family": "stacked monolayers of transition-metal dichalcogenides", "design": {"first": "PtSTe", "second": "PtSeTe"}, "what": "The band offsets of one monolayer on another. The barrier for an electron is the second sheet's conduction edge less the first's, and for a hole the first's valence edge less the second's. Where a sheet's two faces are of different elements, the one named last faces the other sheet. A polar sheet's free structure may be given either way up. No sheet's stability was tested. Structures are Cartesian, in Å.", "method": "Each free sheet is relaxed in r²SCAN+rVV10 within its structure type, after a rough relaxation in PBEsol. Its band edges against the vacuum are HSE06's, with r²SCAN's shift by spin–orbit coupling. A slightly strained common cell, relaxed in r²SCAN+rVV10, adds the dipole that joining makes. It stands for a twisted or incommensurate stack, on which the spacing and binding depend. The sheets' mixing of states and screening of each other are left out, as are excitons, and an alloy is one ordered cell. All is in VASP, without spin polarisation.", "check_against_measurements": {"summary": "Five measured barriers for electrons, all between dichalcogenides of Mo, W or Pt, were missed by 0.07 eV on average, and the difference between two that share a sheet by 0.13 eV, against 0.29 for predicting no change. Three are differences of excitons' energies that neglect their binding, so are probably too small (Baranowski 2017, Catanzaro 2023, Zhao 2024), one is converted from a valence offset (Li 2021, with Goryca 2019's gaps), and the only one from tunnelling spectra was missed by 0.26 eV (Zhang 2025). No polar sheet, no sheet of Zr, Hf or Pd, and no gap or binding energy was checked.", "properties": {"barrier for electrons": {"bar": "missed, with only five measured junctions and four independent changes, where it asks for six of each (their error in a change was 0.13 eV, against 0.29 for predicting none)", "least_change_taken_as_resolved": "0.3 eV"}}, "failed": {"barrier for holes": "an error in a change of 1.12 eV, against a bar of 0.35 and 1.07 for predicting no change, mostly through three doubtful measurements among nine"}}, "caution": "Some of these results are doubtful; see the notes after them.", "first": {"name": "PtSTe", "formula": "PtTeS", "structure_type": "octahedra, like CdI₂", "edges_against_the_facing_vacuum_eV": {"r2SCAN": {"valence": -4.989, "conduction": -3.911}, "HSE06": {"valence": -5.158, "conduction": -3.717}, "HSE06_with_spin_orbit_shift": {"valence": -4.976, "conduction": -3.746}}, "edges_in_this_cell's_zone": ["Γ", "K"], "gap_eV": 1.23, "least_direct_gap_eV": 1.786, "vacuum_rise_from_far_to_facing_side_eV": -1.621, "before_relaxing": {"symbols": ["S", "Pt", "Te"], "cell": [[3.4463, 0.0, 0.0], [-1.72315, 2.984583, 0.0], [0.0, 0.0, 17.243592]], "positions": [[-0.0, 1.989722, 7.0], [0.0, 0.0, 8.359818], [1.72315, 0.994861, 10.243592]]}, "relaxed": {"symbols": ["S", "Pt", "Te"], "cell": [[3.755893, 0.0, 0.0], [-1.877947, 3.252699, 0.0], [0.0, 0.0, 16.6527]], "positions": [[-0.0, 2.168466, 7.0], [-0.0, 0.0, 8.208981], [1.877947, 1.084233, 9.6527]]}}, "second": {"name": "PtSeTe", "formula": "PtTeSe", "structure_type": "octahedra, like CdI₂", "edges_against_the_facing_vacuum_eV": {"r2SCAN": {"valence": -4.976, "conduction": -3.849}, "HSE06": {"valence": -5.115, "conduction": -3.682}, "HSE06_with_spin_orbit_shift": {"valence": -4.844, "conduction": -3.713}}, "edges_in_this_cell's_zone": ["Γ", "0.82 Å⁻¹ from Γ"], "gap_eV": 1.131, "least_direct_gap_eV": 1.656, "vacuum_rise_from_far_to_facing_side_eV": -0.883, "before_relaxing": {"symbols": ["Se", "Pt", "Te"], "cell": [[3.6608, 0.0, 0.0], [-1.8304, 3.170346, 0.0], [0.0, 0.0, 17.188142]], "positions": [[-0.0, 2.113564, 7.0], [0.0, 0.0, 8.444454], [1.8304, 1.056782, 10.188142]]}, "relaxed": {"symbols": ["Se", "Pt", "Te"], "cell": [[3.832608, 0.0, 0.0], [-1.916304, 3.319136, 0.0], [0.0, 0.0, 16.727501]], "positions": [[-0.0, 2.212757, 7.0], [-0.0, 0.0, 8.309944], [1.916304, 1.106379, 9.727501]]}}, "alignment": "type II, with electrons in PtSTe and holes in PtSeTe, 1.08 eV apart", "barriers_from_first_into_second_eV": {"electron": 0.051, "hole": -0.149}, "stack": {"principal_strains": [[0.0103, 0.0103], [-0.01, -0.01]], "spacing_A": 3.852, "rigid_binding_meV_per_A2": 14.13, "rise_of_second_sheet_by_the_dipole_eV": 0.017, "before_relaxing": {"symbols": ["S", "Pt", "Te", "S", "Pt", "Te", "S", "Pt", "Te", "S", "Pt", "Te", "S", "Pt", "Te", "S", "Pt", "Te", "S", "Pt", "Te", "Se", "Pt", "Te", "Se", "Pt", "Te", "Se", "Pt", "Te", "Se", "Pt", "Te", "Se", "Pt", "Te", "Se", "Pt", "Te", "Se", "Pt", "Te"], "cell": [[10.039156, 0.0, 0.0], [-5.019578, 8.694165, 0.0], [0.0, 0.0, 22.962201]], "positions": [[4.302496, 0.828016, 7.0], [6.453744, 1.242024, 8.208981], [5.019578, 2.898056, 9.6527], [3.585413, 4.554087, 7.0], [5.736661, 4.968094, 8.208981], [4.302496, 6.624126, 9.6527], [0.717083, 2.07004, 7.0], [2.868331, 2.484047, 8.208981], [1.434165, 4.140079, 9.6527], [2.868331, 8.280157, 7.0], [0.0, 0.0, 8.208981], [8.604991, 1.656032, 9.6527], [0.0, 5.79611, 7.0], [2.151248, 6.210118, 8.208981], [0.717083, 7.86615, 9.6527], [7.170826, 3.312063, 7.0], [-0.717082, 3.726071, 8.208981], [-2.151248, 5.382103, 9.6527], [-3.585413, 7.038134, 7.0], [-1.434165, 7.452141, 8.208981], [2.151248, 0.414008, 9.6527], [2.461248, 5.552102, 15.962201], [1.744166, 7.622141, 14.652257], [0.310001, 5.966109, 13.2347], [5.329578, 3.068055, 15.962201], [4.612496, 5.138094, 14.652257], [3.178331, 3.482062, 13.2347], [8.197909, 0.584008, 15.962201], [7.480826, 2.654047, 14.652257], [6.046661, 0.998015, 13.2347], [-1.124165, 4.310079, 15.962201], [-1.841247, 6.380118, 14.652257], [6.763744, 4.724086, 13.2347], [1.744165, 1.826032, 15.962201], [1.027083, 3.896071, 14.652257], [-0.407082, 2.240039, 13.2347], [-0.407082, 8.036149, 15.962201], [3.895413, 1.412024, 14.652257], [-2.55833, 8.450156, 13.2347], [6.046661, 6.794126, 15.962201], [0.31, 0.17, 14.652257], [3.895414, 7.208133, 13.2347]]}, "relaxed": {"symbols": ["S", "Pt", "Te", "S", "Pt", "Te", "S", "Pt", "Te", "S", "Pt", "Te", "S", "Pt", "Te", "S", "Pt", "Te", "S", "Pt", "Te", "Se", "Pt", "Te", "Se", "Pt", "Te", "Se", "Pt", "Te", "Se", "Pt", "Te", "Se", "Pt", "Te", "Se", "Pt", "Te", "Se", "Pt", "Te"], "cell": [[10.039156, 0.0, 0.0], [-5.019578, 8.694165, 0.0], [0.0, 0.0, 23.234949]], "positions": [[4.300684, 0.828573, 7.0], [6.4525, 1.240823, 8.191623], [5.021884, 2.897133, 9.614965], [3.586423, 4.55674, 7.001278], [5.739228, 4.966986, 8.191873], [4.307387, 6.617616, 9.602372], [0.71752, 2.070933, 7.001179], [2.868021, 2.486354, 8.192576], [1.432818, 4.139029, 9.617661], [2.866089, 8.278757, 7.000467], [-0.001272, 0.000103, 8.18961], [8.59664, 1.652243, 9.609474], [-0.001298, 5.795413, 7.002283], [2.150576, 6.209174, 8.195742], [0.717483, 7.868046, 9.615769], [7.173059, 3.309906, 7.000262], [-0.717095, 3.72543, 8.195873], [-2.147154, 5.384658, 9.612002], [-3.584439, 7.037777, 7.000629], [-1.433434, 7.453288, 8.19425], [2.148907, 0.421712, 9.60242], [2.46085, 5.554112, 16.234949], [1.74207, 7.622919, 14.903926], [0.309069, 5.963735, 13.457441], [5.330658, 3.068144, 16.230628], [4.611091, 5.137403, 14.903936], [3.175756, 3.482806, 13.458304], [8.197413, 0.584409, 16.231443], [7.481019, 2.653691, 14.901032], [6.048028, 0.998541, 13.456305], [-1.123041, 4.307417, 16.233348], [-1.841378, 6.377367, 14.90472], [6.75912, 4.721749, 13.461635], [1.746134, 1.826446, 16.232683], [1.0283, 3.897892, 14.905628], [-0.399276, 2.24628, 13.463712], [-0.409352, 8.035993, 16.23239], [3.896872, 1.411862, 14.902201], [-2.554287, 8.442765, 13.47066], [6.046406, 6.794049, 16.2321], [0.311507, 0.17182, 14.904688], [3.89009, 7.213211, 13.471471]]}}, "notes_on_the_results": {"warnings": ["One barrier is too near zero for this method to settle the type of alignment."]}, "run_times": ["r²SCAN+rVV10 relaxation of a free sheet in VASP, on 8×8 k-points, 2 runs (3 atoms): 278 to 341 s each on 16 vCPUs (AMD EPYC, Intel Xeon).", "r²SCAN and HSE06 bands of a free sheet in VASP, on 12×12 k-points, 2 runs (3 atoms): 87 to 122 s each on 16 vCPUs (AMD EPYC, Intel Xeon).", "r²SCAN bands of a free sheet with spin–orbit coupling in VASP, on 24×24 k-points, 2 runs (3 atoms): 206 to 518 s each on 16 vCPUs (AMD EPYC, Intel Xeon).", "r²SCAN+rVV10 search for the stack's spacing in VASP, on 2×2 k-points (42 atoms): 1,018 s on 16 vCPUs (AMD EPYC).", "r²SCAN+rVV10 relaxation of the stack in VASP, on 2×2 k-points (42 atoms): 1,428 s on 16 vCPUs (AMD EPYC).", "r²SCAN+rVV10 energy and dipole of the stack in VASP, on 2×2 k-points (42 atoms): 981 s on 16 vCPUs (AMD EPYC).", "r²SCAN+rVV10 energy and dipole of the stack's lower sheet in VASP, on 2×2 k-points (21 atoms): 258 s on 16 vCPUs (AMD EPYC).", "r²SCAN+rVV10 energy and dipole of the stack's upper sheet in VASP, on 2×2 k-points (21 atoms): 337 s on 16 vCPUs (AMD EPYC)."]}